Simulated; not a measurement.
{"formula": "VBO3", "space_group": "R-3c", "property": "relaxed structure and ground state", "method": {"name": "vdW-DF2", "program": "VASP 6.6.1", "in_general": "The crystal is relaxed with density functional theory in VASP, a plane-wave PAW code, using vdW-DF2, a nonlocal van der Waals functional, with spin. DFT starts from a learned potential's guess (PET-MAD or PET-OMat) where that lies near the starting structure, and from the starting structure too where the guess goes far. A few collinear magnetic orders are tried wherever a moment survives, and the relaxation keeps the starting symmetry unless such an order lowers it. All this is at 0 K, for perfectly ordered crystals, without zero-point energy, spin–orbit coupling or a Hubbard U. VASP gives the energies, forces and stresses, and our own optimiser moves the atoms and the cell, with the stress corrected for the finite cutoff.", "caveats": ["This functional's exchange is a GGA's, which makes a magnetic insulator's gap far too narrow, or closes it. In our test rev-vdW-DF2 gave NiCl₂ 1.0 eV, where HSE06 gave 4.2.", "The ground state's runs didn't search the filling of the open d or f shell, so a state of lower energy, perhaps with a gap, may have been missed."]}, "notes": ["This functional's exchange is a GGA's, which makes a magnetic insulator's gap far too narrow, or closes it. In our test rev-vdW-DF2 gave NiCl₂ 1.0 eV, where HSE06 gave 4.2."], "values": {"volume_Å3_per_atom": 9.52, "density_g_per_cm3": 3.83, "formation_energy_eV_per_atom": -2.626, "band_gap_eV": 0.0, "magnetic_order": "ferromagnetic", "net_spin_moment_μB_per_formula_unit": 2.0, "largest_atomic_spin_moment_μB": 1.61}, "structure": {"cell": {"a": 4.705, "c": 14.895}, "sites": [["V", "6b", 0, 0, 0], ["B", "6a", 0, 0, 0.25], ["O", "18e", 0.2958, 0, 0.25]], "relaxed_in": "vdW-DF2", "starting_structure": "a measured one from the Crystallography Open Database", "before_relaxation": {"space_group": "R-3c", "cell": {"a": 4.62, "c": 14.509}, "sites": [["V", "6b", 0, 0, 0], ["B", "6a", 0, 0, 0.25], ["O", "18e", 0.3003, 0, 0.25]]}}, "measured": ["Measured at an unlisted temperature: a = 4.620 Å and c = 14.509 Å (Huppertz and Haberer, Zeitschrift für Naturforschung B 63, 713, 2008; COD 7209472). That crystal was made under high pressure. The relaxed volume is 6.5% larger. In the measured cell, the relaxed fractional coordinates put every atom within 0.03 Å of its measured place."], "notes_on_the_results": {"notes": ["Relaxed VBO₃: space group R-3c, 10 atoms in the primitive cell, 9.52 Å³ per atom, 3.83 g/cm³", "Neighbours: V has 6 O at 2.08 Å [VO₆ octahedron]. B has 3 O at 1.39 Å. O has 1 B at 1.39 Å and 2 V at 2.08 Å. The shortest V–V distance is 3.68 Å.", "Formation energy: −2.626 eV per atom, from bcc V (space group Im-3m), α-rhombohedral B (space group R-3m) and O₂ molecules.", "Magnetism: ferromagnetic, with a net moment of 2.00 μB per formula unit (μ₀M = 0.490 T). The moments within atomic spheres, whose radii are about 0.4 of each atom's shortest bond and so grow with it, are V 1.61 μB.", "This is the lowest state found from eight collinear starts. On the structure relaxed from parallel spins, rougher runs with fewer k-points give the states these energies in meV per V, by the share of V–V pairs that are opposed: parallel, 0; 1/3 at 3.68 Å and 1/3 at 5.66 Å, +7.7; 1/3 at 3.68 Å and 2/3 at 5.66 Å, +9.1; half at 3.68 Å and 1/3 at 5.66 Å, +13.5; all at 3.68 Å and none at 5.66 Å, +34. With each relaxed and with the full k-points, the best other state of short period lies 10.5 meV per V higher. An order that turns over less often, as with two layers up and two down, or unevenly, as with one spin in four, lies closer to parallel spins, at +9.4 meV per V with the full k-points, but isn't counted as the best other state. The list leaves out further states, from +15.7 up.", "The V ions lie on a symmetry axis with their d level partly filled, and no run started from a Jahn–Teller distortion that alternates from ion to ion. So vdW-DF2 could have missed a gap that needs such a distortion, or an order of the orbitals or charges.", "Band gap (vdW-DF2): none, as the valence and conduction bands overlap, by at least 0.04 eV. The density of states at the Fermi level, averaged over about 0.1 eV, is 0.19 per eV per atom. Its spin polarisation is 100%, in favour of the majority spin. It is a half-metal: the minority spin has a gap of 3.43 eV, with the Fermi level 2.37 eV above the gap's lower edge."]}, "run_times": {"this_calculation": ["The learned potential PET-OMat, first guess at the structure, which DFT may not use (10 atoms): 8 s on 4 vCPUs (AMD EPYC).", "VASP, vdW-DF2 single point, 8 runs (10 atoms): from 35 s (196 k-points, light settings) to 3.1 min (864 k-points, spin-polarised) on 16 vCPUs, summing to 11 min.", "VASP, vdW-DF2 single point, 7 runs (spin-polarised): from 1.9 min (20 atoms, 100 k-points, light settings) to 41 min (40 atoms, 216 k-points) on 32 vCPUs, summing to 70 min.", "The learned potential PET-OMat, finite-difference Hessian to precondition DFT's relaxation, 2 runs: 8 s (10 atoms) and 9 s (20 atoms) on 4 vCPUs (Intel Xeon).", "VASP, vdW-DF2 relaxation (10 atoms, 200 k-points, spin-polarised, 4 steps): 3.9 min on 16 vCPUs (Intel Xeon).", "VASP, vdW-DF2 relaxation (20 atoms, 432 k-points, spin-polarised, 3 steps): 18 min on 32 vCPUs (Intel Xeon).", "VASP, vdW-DF2 single point with band energies (10 atoms, 864 k-points, bands at 551 k-points, spin-polarised): 10 min on 16 vCPUs (Intel Xeon).", "Together these used 54 vCPU-hours."]}}